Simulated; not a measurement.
{"formula": "Ta3Nb3Ru2", "space_group": "Immm", "property": "relaxed structure and formation energy", "method": {"name": "r²SCAN", "program": "dft", "known_error": "On alloys and other crystals with few anions or none in our tests, it missed measured formation enthalpies by 0.05 eV per atom and volumes by 1.5% on average. Its competing phases and elements may have used any of our builds. Put on one zero, their energies agreed within 0.13 meV per atom in nine of ten, but about one magnetic run in fifty ended in another state."}, "notes": ["A learned potential took the relaxation's first steps, and DFT finished it. No distortion of lower symmetry was looked for, except any that an order of spins or orbitals brings, so the crystal may be unstable against one.", "The values with spin–orbit coupling rest on a further run, with no atom moved. All the others leave it out.", "The hull is built from a list of measured and predicted phases of these elements, in the same method. Most of those were relaxed by a learned potential and then loosely by DFT, which in a few left the potential's cell as it was.", "In our tests the cohesive energies of 22 transition metals missed by 0.4 eV per atom on average, and a compound carries its elements' errors in proportion.", "The states at the Fermi level are averaged over about 0.1 eV.", "A label such as Ta1 counts that element's sites, in the structure's order.", "The formation energy is relative to bcc Ta, bcc Nb and hcp Ru.", "Our list of phases has no other structure of this formula, so none was compared."], "values": {"formation_energy_eV_per_atom": -0.266, "energy_above_hull_meV_per_atom": 30, "cohesive_energy_eV_per_atom": 7.24, "band_gap_eV": 0.0, "states_at_fermi_level_per_eV_per_atom": 0.42, "unenhanced_sommerfeld_coefficient_mJ_per_K2_per_mol_of_atoms": 0.98, "density_g_per_cm3": 12.62, "volume_Å3_per_atom": 16.83, "magnetic_order": "none", "formation_energy_with_spin_orbit_eV_per_atom": -0.271, "band_gap_with_spin_orbit_eV": 0.0, "states_at_fermi_level_with_spin_orbit_per_eV_per_atom": 0.42, "dimensions_of_bonding": 3, "is_polar": false, "nearest_neighbours_Å": {"Ta–Ru": 2.76, "Nb–Ru": 2.78, "Nb–Nb": 2.82, "Ta–Nb": 2.82}, "neighbours": {"Ta1": "8 Nb (4 at 2.82 and 4 at 3.21 Å), 4 Ta at 2.83 Å and 2 Ru at 3.26 Å", "Ta2": "4 Ru (2 at 2.76 and 2 at 2.77 Å), 3 Ta (2 at 2.83 and 1 at 3.37 Å) and 7 Nb (2 at 2.83, 1 at 3.17 and 4 at 3.21 Å)", "Nb1": "4 Nb at 2.82 Å, 8 Ta (4 at 2.83 and 4 at 3.21 Å) and 2 Ru at 3.26 Å", "Nb2": "4 Ru at 2.78 Å, 3 Nb (2 at 2.82 and 1 at 3.33 Å) and 7 Ta (2 at 2.82, 1 at 3.17 and 4 at 3.21 Å)", "Ru": "5 Ta (2 at 2.76, 2 at 2.77 and 1 at 3.26 Å), 5 Nb (4 at 2.78 and 1 at 3.26 Å) and 4 Ru at 3.21 Å"}, "lowest_mixture_of_other_formulas": [{"formula": "Ta2NbRu", "space_group": "P4/mmm", "share_of_atoms": 0.75, "formation_energy_eV_per_atom": -0.313, "structure_is_from": "OQMD"}, {"formula": "Nb3Ru", "space_group": "P4/mmm", "share_of_atoms": 0.25, "formation_energy_eV_per_atom": -0.247, "structure_is_from": "OQMD"}], "energy_above_that_mixture_meV_per_atom": 30}, "structure": {"cell": {"a": 4.544, "b": 4.543, "c": 13.048}, "sites": [["Ta", "2a", 0, 0, 0], ["Ta", "4j", 0.5, 0, 0.3709], ["Nb", "2c", 0.5, 0.5, 0], ["Nb", "4j", 0.5, 0, 0.1276], ["Ru", "4i", 0, 0, 0.2498]], "relaxed_in": "r²SCAN", "before_relaxation": {"source": "a calculated one from the Alexandria database", "space_group": "Immm", "cell": {"a": 4.571, "b": 4.573, "c": 13.084}, "sites": [["Ta", "2a", 0, 0, 0], ["Ta", "4j", 0.5, 0, 0.371], ["Nb", "2c", 0.5, 0.5, 0], ["Nb", "4j", 0.5, 0, 0.1271], ["Ru", "4i", 0, 0, 0.2498]]}}, "notes_on_the_results": {"notes": ["No lower state came from starting with parallel spins."]}, "run_times": {"relaxation_and_ground_state": ["The learned potential PET-MAD, first guess at the structure, which DFT may not use (8 atoms): 14 s on 4 vCPUs (AMD EPYC).", "r²SCAN single point, 5 runs (8 atoms): from 8 s (240 k-points, light settings) to 25 s (768 k-points) on 4 vCPUs (AMD EPYC), summing to 72 s.", "r²SCAN relaxation, 2 runs (8 atoms): 10 s (256 k-points, 7 steps) and 15 s (768 k-points, 4 steps) on 16 vCPUs (AMD EPYC).", "r²SCAN single point with band energies (8 atoms, 432 k-points, bands at 258 k-points): 13 s on 16 vCPUs (AMD EPYC).", "r²SCAN single point with density of states (8 atoms, 147 k-points, 1,176-point k-mesh for the density of states): 13 s on 4 vCPUs (AMD EPYC).", "r²SCAN+SOC single point with density of states (8 atoms, 147 k-points, 1,176-point k-mesh for the density of states): 24 s on 16 vCPUs (AMD EPYC).", "Together these used 23 vCPU-minutes."]}}